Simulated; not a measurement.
{"subject": "Diffusion of one Rh adatom on Rh(111) with a quarter monolayer of I", "series": ["Adatoms on Rh(111) with a quarter monolayer of I, in which the adatom changes", "Rh adatoms on Rh(111), with a quarter monolayer of an adsorbate, in which the adsorbate changes"], "substrate": "The cell has Rh₆₄I₄ and one adatom, in 10.69 × 10.69 Å at 60°, and is 23.9 Å high. It was cut from the fcc crystal (a = 3.780 Å in PBEsol), with close-packed rows along x, and its lowest 32 atoms are held. The added element's arrangement is a chosen model, p(2×2) and begun in the fcc hollows, and wasn't compared with others, such as mixed, clustered or misfitted ones. The clean slab was relaxed in each semilocal method, also from one random shake, which found nothing lower by over 0.02 eV. No other reconstruction was tried, whatever the real face does.", "method": {"PBEsol": "Plane-wave PAW in the DFT code, with a cutoff of 420 eV (the middle of a smooth one), 3 × 3 k-points centred on Γ, Gaussian smearing of 0.15 eV extrapolated to zero, and a dipole correction. Sites and saddles were run without spin, unless a test of each found a lower magnetic state. Each site and saddle is converged to 0.03 eV/Å on DFT's own forces, and each saddle's DFT curvature along its path is negative or nearly zero, unless a doubt says otherwise. Forces had an SCF tolerance of 1e-6 eV an atom, which is looser than the default. Each energy had the default, and the program's search for lower electronic states. In a magnetic slab that search keeps the order of the slab's moments.", "r²SCAN+rVV10": "Converged in the same way at its own lattice constant (+0.2%), with a cutoff of 450 eV. Its points began at PBEsol's, and it had no search of its own for other sites or paths.", "RPBE": "Converged in the same way at its own lattice constant (+1.9%), with a cutoff of 420 eV. Its points began at PBEsol's, and it had no search of its own for other sites or paths.", "search": "The learned potential PET-MAD-S v1.6.0 and then PET-OMAD-S v1.0.0, corrected to this case's 115 PBEsol points, proposed the structures. From 9 unlike places it found 27 sites and traced 168 paths between sites. Exchange with the surface's atoms isn't covered. Every energy here is DFT's, but which sites a saddle joins, and the stability of each point in other directions, rest on that corrected potential.", "left_out": "The energies have no zero-point or thermal part, and no spin–orbit coupling. The cell is neutral, and the surface has no defects but those named."}, "known_errors": ["No measurement on a strained, capped, alloyed or partly covered metal was compared. Against 87 measured barriers on flat faces, mostly of metals, r²SCAN+rVV10's median error is 26% (0.08 eV), more often too high than too low, which misses our mark of 20%. Between cases that share an adatom or a substrate and differ by over 0.1 eV, it has the right order in 169 of 186 pairs, with a mean error of 47% of the mean difference. The measurements have errors too, and those of different laboratories sometimes differ severalfold. On the 67 that all three have, the median errors are 25% in r²SCAN+rVV10, 26% in PBEsol and 19% in RPBE.", "Against 26 measured adsorption energies of metal atoms, nearly all on metals, r²SCAN+rVV10's median error is 26% (0.53 eV; always guessing the measured median gives 15%), and it binds too strongly in 21. That misses our mark of 10%.", "A harder search from other starts, begun on another potential, was made for 24 random cases of this sort. It changed none of 31 barriers by over 0.03 eV, and 2 more had a value in only one of the searches. Rearranged structures are only met by chance, and it met one over 0.1 eV below the usual search's lowest in 1 of those cases. In one its lowest site was 1.6 eV (20%) higher.", "In 15 random cases on flat metals, two more layers with a finer k-mesh and more vacuum changed barriers by a mean of 0.01 eV (2% of their mean size) and at most 0.03 eV, and adsorption energies by a mean of 0.04 eV (1% or less of their mean size) and at most 0.14 eV. In 1 case the larger cell gave no barrier. In one more the two cells' lowest sites were unlike structures, 2.8 eV apart.", "In 11 random cases on flat metals, a wider cell changed barriers by a mean of 0.01 eV (3% of their mean size) and at most 0.07 eV, and adsorption energies by a mean of 0.04 eV (1% of their mean size) and at most 0.11 eV. In one more the two cells' lowest sites were unlike structures, 1.1 eV apart."], "meanings": "An adsorption energy is from the clean slab and the free atom, and is negative where the atom binds. A barrier for hopping is the highest saddle on the lowest route that was found from the adatom's lowest site to a copy of it, less that site's energy. A structure counts as rearranged, and not as a site, if an atom of the slab has left its place, or if the adatom lies over 2 Å below where it would touch the slab from above (by covalent radii). The capping I isn't counted in that height, so a site may lie between the caps or under them. At a site the I may have moved to the next hollow, but not off the slab.", "doubts": ["Some of these results are doubtful; see the notes after them."], "energies_eV": {"barrier for hopping, in the easiest direction": {"PBEsol": 0.242, "r²SCAN+rVV10": 0.363, "RPBE": 0.365}, "adsorption energy": {"PBEsol": -5.453, "r²SCAN+rVV10": -4.517, "RPBE": -3.887}}, "agreement_between_methods": ["The barrier for hopping spans 0.123 eV among these 3 methods, or 38% of their mean size.", "The adsorption energy spans 1.566 eV among these 3 methods, or 34% of their mean size.", "They agree on the sign of each energy that more than one of them gives."], "rates_per_second": {"about": "At 25, 100, 250 and 400 °C, for crossing one copy of that saddle from the site that its barrier counts from, by transition-state theory with no tunnelling or recrossing. The prefactors haven't been checked against measurements, and an error of 0.1 eV in a barrier changes a rate 49-fold at 25 °C and 5.6-fold at 400 °C.", "hopping, in the easiest direction": {"prefactor": "6.2e12, 7.8e12, 1.1e13, 1.4e13 (assumed to be kT/h, so these rates may be tenfold off or more)", "PBEsol": "5.0e8, 4.2e9, 5.1e10, 2.2e11", "r²SCAN+rVV10": "4.5e6, 9.7e7, 3.5e9, 2.7e10", "RPBE": "4.2e6, 9.1e7, 3.3e9, 2.6e10", "fastest_over_slowest": "1.2e2, 46, 15, 8.3"}}, "routes_in_PBEsol": {"barrier for hopping, in the easiest direction": "Routes of this height span the whole plane. On the corrected potential one of them has 8 moves, of 1.3, 0.1, 0.1, 0.1, 1.3, 0.1, 2.6 and 0.1 Å, and advances by (-2.7, -4.6) Å. A move of under 0.3 Å is the surface's own rearrangement, such as a dimer's flip. At its highest saddle it is mostly the surface's atoms that move."}, "sites_and_saddles_in_PBEsol": {"lowest site": {"nearest_neighbours_A": "1 Rh at 2.57, 2 I at 2.59, 1 Rh at 2.59, 1 Rh at 2.64", "height_over_the_clean_slab's_outermost_atom_A": -0.04, "most_displaced_atom_of_the_slab": "I, by 1.50 Å, with its neighbours 1 Rh at 2.62, 1 Rh at 2.64, 1 Rh at 2.66 Å", "adatom's_Bader_charge_e": -0.06, "adatom's_Hirshfeld_moment_muB": 0.0, "change_in_the_work_function_eV": 0.01, "atoms_around_the_adatom_A": "Rh 0.00 0.00 0.00; Rh 1.36 -0.72 -2.06; I -1.07 -2.35 0.16; Rh -1.30 -0.68 -2.14; I 1.44 2.15 0.14; Rh -0.01 1.59 -2.11; Rh 0.05 -3.07 -2.09; Rh -2.64 1.63 -2.06; Rh 2.74 1.60 -2.08; I -3.97 0.86 0.07"}, "saddle of the hop": {"energy_over_the_lowest_site_eV": 0.242, "nearest_neighbours_A": "1 Rh at 2.42, 1 I at 2.60, 2 I at 2.64, 2 Rh at 2.87", "height_over_the_clean_slab's_outermost_atom_A": 0.0, "most_displaced_atom_of_the_slab": "I, by 0.95 Å, with its neighbours 1 Rh at 2.59, 1 Rh at 2.64, 1 Rh at 2.70 Å", "adatom's_Bader_charge_e": -0.04, "adatom's_Hirshfeld_moment_muB": 0.0, "change_in_the_work_function_eV": 0.05, "adatom's_rough_share_of_the_motion_along_the_path": 0.01, "atoms_around_the_adatom_A": "Rh 0.00 0.00 0.00; Rh 0.73 0.42 -2.27; I -2.25 -1.30 0.14; I 2.52 -0.79 0.16; I 0.58 2.57 0.16; Rh -0.61 -1.90 -2.06; Rh -1.95 0.43 -2.06; Rh 2.06 -1.93 -2.12; Rh -0.65 2.75 -2.12; Rh 3.39 0.41 -2.09; Rh 2.05 2.73 -2.09"}, "other site 1": {"energy_over_the_lowest_site_eV": 0.018, "place": "an fcc hollow (above no atom of the second layer)", "nearest_neighbours_A": "1 Rh at 2.57, 2 I at 2.59, 2 Rh at 2.62", "height_over_the_clean_slab's_outermost_atom_A": -0.04, "most_displaced_atom_of_the_slab": "I, by 0.24 Å", "adatom's_Bader_charge_e": -0.06, "adatom's_Hirshfeld_moment_muB": 0.0, "change_in_the_work_function_eV": -0.03, "atoms_around_the_adatom_A": "Rh 0.00 0.00 0.00; Rh -0.01 1.54 -2.06; I 2.57 0.19 0.15; I -2.57 0.19 0.15; Rh 1.30 -0.80 -2.12; Rh -1.31 -0.80 -2.12; Rh -0.01 -3.06 -2.07; Rh 2.68 1.58 -2.08; Rh -2.69 1.58 -2.08"}, "other site 2": {"energy_over_the_lowest_site_eV": 0.005, "nearest_neighbours_A": "2 I at 2.58, 1 Rh at 2.59, 1 Rh at 2.61, 1 Rh at 2.62", "height_over_the_clean_slab's_outermost_atom_A": -0.04, "most_displaced_atom_of_the_slab": "I, by 1.47 Å, with its neighbours 2 Rh at 2.63, 1 Rh at 2.67 Å", "adatom's_Bader_charge_e": -0.06, "adatom's_Hirshfeld_moment_muB": 0.0, "change_in_the_work_function_eV": 0.0, "atoms_around_the_adatom_A": "Rh 0.00 0.00 0.00; I -2.57 0.21 0.14; I 2.57 0.21 0.14; Rh -0.01 1.58 -2.06; Rh 1.29 -0.76 -2.13; Rh -1.32 -0.76 -2.13; Rh -0.01 -3.03 -2.12; Rh 2.66 1.62 -2.10; Rh -2.68 1.62 -2.09"}, "other site 3": {"energy_over_the_lowest_site_eV": 0.172, "nearest_neighbours_A": "1 Rh at 2.46, 1 I at 2.63, 1 I at 2.67, 1 I at 2.71, 1 Rh at 2.76, 1 Rh at 2.77", "height_over_the_clean_slab's_outermost_atom_A": -0.03, "most_displaced_atom_of_the_slab": "I, by 1.11 Å, with its neighbours 1 Rh at 2.58, 1 Rh at 2.63, 1 Rh at 2.77 Å", "adatom's_Bader_charge_e": -0.04, "adatom's_Hirshfeld_moment_muB": 0.0, "change_in_the_work_function_eV": 0.1, "atoms_around_the_adatom_A": "Rh 0.00 0.00 0.00; Rh 0.90 0.53 -2.22; I 2.52 -0.72 0.22; I -2.61 -0.54 0.17; I 0.67 2.62 0.21; Rh -1.75 0.54 -2.07; Rh -0.43 -1.79 -2.06; Rh 2.25 -1.82 -2.10; Rh -0.46 2.87 -2.10; Rh 3.56 0.51 -2.04; Rh 2.22 2.84 -2.04; Rh -3.13 -1.82 -2.06"}}, "clean_surface": {"work_function_eV": {"PBEsol": 4.19, "r²SCAN+rVV10": 4.4, "RPBE": 4.24}, "largest_Hirshfeld_moment_of_an_atom_muB": {"PBEsol": 0.0, "r²SCAN+rVV10": 0.64, "RPBE": 0.0}}, "free_atom": {"moment_muB": {"PBEsol": 3.0, "r²SCAN+rVV10": 3.0, "RPBE": 3.0}}, "notes_on_the_results": {"doubts": ["For the saddle of the hop, the program warned in r²SCAN+rVV10 that it couldn't confirm the electronic state as the lowest.", "The clean slab is magnetic in r²SCAN+rVV10 (up to 0.64 μB on an atom), but not in PBEsol and RPBE. That magnetism may be an error of the functional, which its values then carry."]}, "run_times": ["r²SCAN+rVV10 relaxation of a bulk metal in the DFT code (1 atoms): 9 s on 8 vCPUs (AMD EPYC).", "r²SCAN+rVV10 relaxation of a clean slab (68 atoms): 1,479 s on 16 vCPUs (AMD EPYC).", "PBEsol relaxation of a bulk metal in the DFT code (1 atoms): 8 s on 8 vCPUs (AMD EPYC).", "PBEsol relaxation of a clean slab, 2 runs (68 atoms): 78 to 452 s each on 16 vCPUs (AMD EPYC).", "search for sites and paths on the learned potential PET-MAD-S v1.6.0 (69 atoms): 2,626 s on 8 vCPUs (AMD EPYC).", "PBEsol single points that steer the search in the DFT code, 26 runs (69 atoms): 28 to 435 s each on 16 vCPUs (AMD EPYC, AMD EPYC 9755, AMD EPYC 9R45, Intel Xeon).", "search for sites and paths on the learned potential PET-OMAD-S v1.0.0, corrected to the DFT points so far, 8 runs (69 atoms): 1,191 to 6,580 s each on 16 vCPUs (AMD EPYC, Intel Xeon).", "PBEsol points that settle a minimum, and its search for lower states, in the DFT code, 9 runs (69 atoms): 244 to 502 s each on 16 vCPUs (AMD EPYC, AMD EPYC 9755, Intel Xeon, Intel Xeon 6975P-C).", "PBEsol points that settle a saddle, and its search for lower states, in the DFT code, 6 runs (69 atoms): 305 to 748 s each on 16 vCPUs (AMD EPYC, AMD EPYC 9755, Intel Xeon).", "PBEsol single point of a clean slab, with the search for lower states, in the DFT code (68 atoms): 427 s on 16 vCPUs (Intel Xeon).", "PBEsol states of a free atom in the DFT code (1 atoms): 15 s on 8 vCPUs (AMD EPYC).", "r²SCAN+rVV10 single point of a clean slab, with the search for lower states, in the DFT code (68 atoms): 652 s on 16 vCPUs (Intel Xeon).", "r²SCAN+rVV10 states of a free atom in the DFT code (1 atoms): 35 s on 8 vCPUs (AMD EPYC).", "r²SCAN+rVV10 points that settle a minimum, and its search for lower states, in the DFT code, 3 runs (69 atoms): 727 to 1,953 s each on 16 vCPUs (AMD EPYC, Intel Xeon).", "r²SCAN+rVV10 points that settle a saddle, and its search for lower states, in the DFT code, 3 runs (69 atoms): 1,229 to 1,862 s each on 16 vCPUs (AMD EPYC, AMD EPYC 9755, Intel Xeon 6975P-C).", "RPBE relaxation of a bulk metal in the DFT code (1 atoms): 8 s on 8 vCPUs (AMD EPYC).", "RPBE relaxation of a clean slab, 2 runs (68 atoms): 100 to 345 s each on 16 vCPUs (AMD EPYC, AMD EPYC 9755).", "RPBE single point of a clean slab, with the search for lower states, in the DFT code (68 atoms): 593 s on 16 vCPUs (Intel Xeon 6975P-C).", "RPBE states of a free atom in the DFT code (1 atoms): 13 s on 8 vCPUs (AMD EPYC).", "RPBE points that settle a minimum, and its search for lower states, in the DFT code, 3 runs (69 atoms): 547 to 861 s each on 16 vCPUs (AMD EPYC 9755, Intel Xeon, Intel Xeon 6975P-C).", "RPBE points that settle a saddle, and its search for lower states, in the DFT code, 3 runs (69 atoms): 453 to 798 s each on 16 vCPUs (AMD EPYC, Intel Xeon)."]}